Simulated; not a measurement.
{"formula": "Ba3In2O5F2", "space_group": "I4/mmm", "property": "Seebeck coefficient against doping and temperature", "of": {"carriers": "holes"}, "method": {"name": "Boltzmann equation at a constant relaxation time, on HSE06's bands with spin–orbit coupling, as our own script fitted them to its levels and r²SCAN's", "program": "The DFT code and BoltzTraP2 26.3.1", "known_error": "In our only tests with gaps over 1 eV in r²SCAN, on three oxides and TiCoSb, whose gaps reach 2.2 eV, it fell short of all 14 measured coefficients, typically by a third. Our checks add no k-points between the lines that a note describes, so a value can occasionally be off by several times what they show, above all where many bands cross near an edge, as in a supercell."}, "notes": ["Each mass is that of one parabolic band with as many holes and the same conductivity or Seebeck coefficient.", "While one sign of carrier conducts, the coefficient depends on how the relaxation time changes with energy, and not on its length. The second set of values has scattering in proportion to the density of states, which in doped crystals missed measurements by more, nearly always falling short, and sometimes had the wrong sign.", "The highest power factor is sought among the dopings of 10¹⁷ to 10²¹ per cm³ that give the coefficient the carriers' own sign, and leave the Fermi level within 0.5 eV of the gap.", "Doping only moves the Fermi level in the static crystal's bands, which is crude at 10²¹ per cm³. Phonon drag and polarons are left out, and whether the crystal can be so doped or so heated isn't calculated.", "The remaining notes are on the crystal's structure and ground state.", "The gap of an oxide of Zn, Cd, In or tetravalent Sn in r²SCAN is often half the real one."], "caution": "Some of these results are doubtful; see the notes after them.", "values": {"net_doping_per_cm3": [1e+18, 1e+19, 1e+20, 1e+21], "seebeck_coefficient_microvolt_per_K": {"300 K": [563, 365, 168, 26], "600 K": [623, 424, 226, 53], "900 K": [658, 459, 261, 77]}, "seebeck_coefficient_with_scattering_by_density_of_states_microvolt_per_K": {"300 K": [561, 362, 164, 18], "600 K": [616, 417, 219, 39], "900 K": [646, 448, 249, 56]}, "seebeck_coefficient_by_axis_microvolt_per_K": {"a": {"300 K": [563, 365, 168, 26], "600 K": [623, 424, 226, 53], "900 K": [658, 459, 261, 77]}, "c": {"300 K": [null, null, null, null], "600 K": [null, null, null, null], "900 K": [null, null, null, null]}}, "conductivity_over_relaxation_time_1e18_per_ohm_m_s": {"300 K": [0.037, 0.37, 3.7, 32], "600 K": [0.036, 0.36, 3.5, 31], "900 K": [0.034, 0.34, 3.4, 30]}, "conductivity_over_relaxation_time_by_axis_1e18_per_ohm_m_s": {"a": {"300 K": [0.056, 0.55, 5.5, 47], "600 K": [0.054, 0.54, 5.3, 46], "900 K": [0.051, 0.51, 5.1, 45]}, "c": {"300 K": [null, null, null, null], "600 K": [null, null, null, null], "900 K": [null, null, null, null]}}, "fermi_level_below_the_valence_band_top_eV": {"300 K": [-0.12, -0.06, 0.02, 0.25], "600 K": [-0.27, -0.15, -0.02, 0.25], "900 K": [-0.44, -0.26, -0.07, 0.24]}, "conductivity_mass_in_electron_masses": {"300 K": [0.76, 0.76, 0.77, 0.89], "600 K": [0.79, 0.79, 0.8, 0.91], "900 K": [0.82, 0.82, 0.83, 0.94]}, "seebeck_mass_in_electron_masses": {"300 K": [1.7, 1.7, 1.6, 0.86], "600 K": [1.4, 1.4, 1.3, 0.89], "900 K": [1.2, 1.2, 1.2, 0.89]}, "highest_power_factor_over_relaxation_time_1e10_W_per_m_K2_s": {"300 K": 10, "600 K": 20, "900 K": 28}, "doping_at_that_power_factor_per_cm3": {"300 K": 1e+20, "600 K": 2e+20, "900 K": 3e+20}, "seebeck_coefficient_at_that_power_factor_microvolt_per_K": {"300 K": 171, "600 K": 171, "900 K": 173}, "gap_of_these_bands_eV": 3.22}, "structure": {"cell": {"a": 4.2, "c": 22.729}, "sites": [["Ba", "2a", 0, 0, 0], ["Ba", "4e", 0, 0, 0.1765], ["In", "4e", 0, 0, 0.4082], ["O", "2b", 0, 0, 0.5], ["O", "8g", 0, 0.5, 0.1039], ["F", "4e", 0, 0, 0.296]], "relaxed_in": "r²SCAN", "starting_structure": "a calculated one from the Materials Project"}, "ground_state": {"method": "r²SCAN", "program": "dft", "energy_above_hull_meV_per_atom": 10, "magnetic_order": "none"}, "notes_on_the_results": {"notes": ["The bands are r²SCAN's, corrected by a fit to HSE06's own levels at 37 k-points. Near the edges the fit misses a point that is left out of it by about 1 meV, on average.", "The bands have a gap of 3.22 eV, against a gap of 2.42 eV in r²SCAN with spin–orbit coupling.", "Within 0.3 eV of their top, the valence bands have maxima at the zone-boundary point k = (0.5, 0.5, 0) (one valley, shared by 2 bands). Here k is in the reciprocal axes of the conventional cell. Valleys with a barrier of under 15 meV between them count as one. Where two bands cross, the interpolation can make the crossing look like a valley.", "The sums count the calculated bands' states within 1.2 eV of the band edges, with BoltzTraP2's limit on the Fermi function's argument (fd._FD_XMAX) set to 60. For the second set, our script finds the mean squared velocity at each energy in bins of 0.005 meV, on up to eight randomly shifted k-meshes.", "BoltzTraP2 interpolated the bands from 215 k-points that symmetry leaves distinct, and misses further points near the edges by about 1 meV. The crystal's lattice planes lie up to 11.4 Å apart, so each k-point near a band edge was put on a line of 12 across the zone, at right angles to those planes. As a check, the sums were repeated with lines of half as many, and with a Fourier series that is smoother from one line to the next, each time with other random shifts. That changes the given tables of Seebeck coefficients and conductivities by 5% or less, with a coefficient's size taken as at least 86 μV/K and at most 500. Any that it changes by over 5%, or doesn't give, is null, as is an axis's coefficient wherever its conductivity is. So is any mass or power factor that rests on one, or itself changes by over 10%, or whose best doping isn't settled. The values along an axis are null wherever it conducts under 2% as well as the best, since the fit's errors of a few meV can exceed the bands' own dispersion along it.", "The values without an axis are for grains of all orientations side by side. It can conduct under 5% as well along c as it does at best, so the coefficient there is of little use."]}, "run_times": {"this_property": ["r²SCAN+SOC single point with band energies, 5 runs (12 atoms, 49 k-points): from 9 s (bands at 17 k-points) to 39 s (bands at 96 k-points) on 16 vCPUs, summing to 1.7 min.", "r²SCAN+SOC single point with band energies (12 atoms, 49 k-points, bands at 6 k-points): 22 s on 4 vCPUs (AMD EPYC).", "Gaussian-process model of a hybrid's correction to the bands, 3 runs: 1 s each on 4 vCPUs (Intel Xeon), summing to 3 s.", "HSE06+SOC single point with band energies, 2 runs (12 atoms, 25 k-points, light settings): 93 s (bands at 13 k-points) and 2.6 min (bands at 18 k-points) on 16 vCPUs (AMD EPYC).", "BoltzTraP2, band interpolation and Boltzmann transport, 3 runs (12 atoms, 8 bands): from 16 s (162 irreducible k-points) to 18 s (215 irreducible k-points) on 4 vCPUs (AMD EPYC), summing to 50 s.", "BoltzTraP2, band interpolation and search for valleys (12 atoms, 8 bands, 125 irreducible k-points): 4 s on 4 vCPUs (AMD EPYC).", "Together these used 98 vCPU-minutes."]}}